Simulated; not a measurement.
{"material": "Pm-3m TbHg(110) on Fm-3m DyH₂(111)", "family": "joints between two conductors", "design": {"substrate": "DyH2", "film": "TbHg", "fit": 1}, "method": "One abrupt interface between two stoichiometric slabs in vacuum, at 0 K, with the film strained to the substrate. Each crystal was relaxed beforehand in r²SCAN+rVV10 in VASP. The learned potential PET-MAD ranked its faces and endings, and with D3 chose the arrangement, and but for a ferromagnet set the film's thinning and inner displacements and each slab's far face, which DFT holds as they are. r²SCAN+rVV10 in our DFT code (PAW, 480 eV, dipole correction) relaxed up to 6 Å on each side of the interface, and the same atoms of each slab alone, for up to three pairs of endings. The values are those of the pair with the highest work of separation less what its two cuts cost in the potential.", "check_against_measurements": {"summary": "The works were compared with published values for 30 pairs. The 6 pairs of solid elements, whose values rest on estimated surface energies, were 0.27 J/m² off (root mean square), but the 24 of a metal on a carbide, nitride or boride, mostly measured as liquid drops and then raised by 28% (the median by which the solid metals' calculated surface energies exceed their liquids' measured surface tensions), were 1.3 J/m² too high on average, and their differences hardly beat predicting none (1.15 against 1.26 J/m²). The work functions of 41 faces, nearly all of elements, were 0.31 eV off, and 0.11 eV too low on average. Works between other compounds, and the distance, are unchecked. About a fifth of the library was added after this comparison: most of its magnets, ordered alloys and semimetals, every crystal of over 24 atoms, and those with Pr, Nd or a noble gas.", "properties": {"work of separation": {"bar": "missed, with an error in a change of 1.18 J/m², against a bar of 0.45 and 1.44 for predicting no change", "least_change_taken_as_resolved": "1.45 J/m²"}, "contact potential": {"bar": "missed, with an error in a change of 0.41 eV, against a bar of 0.30 and 0.82 for predicting no change", "least_change_taken_as_resolved": "0.45 eV"}}}, "known_limit": "Where our DFT code holds a lanthanide's 4f shell in the core, it uses pslibrary's PAW files with an added f projector. That projector was set by agreement with VASP, so a repeat in VASP isn't wholly independent.", "warnings": ["Nothing tests whether the two crystals would react, or whether this interface could be grown. Other faces, endings or oxygen contents can give very different values."], "caution": "Some of these results are doubtful; see the notes after them.", "substrate": {"formula": "DyH2", "space_group": "Fm-3m", "lattice_lengths_A": [5.168, 5.168, 5.168], "face": "(111)", "cells_in_the_ending": 1, "outer_planes_before_relaxing": "H, Dy at 0.7 Å, H at 1.5 Å, H at 3.0 Å", "bare_work_function_eV": 2.95}, "film": {"formula": "TbHg", "space_group": "Pm-3m", "lattice_lengths_A": [3.695, 3.695, 3.695], "face": "(110)", "cells_in_the_ending": 1, "outer_planes_before_relaxing": "TbHg, TbHg at 2.6 Å", "bare_work_function_eV": 3.71}, "fit": "6 cells of TbHg(110) on 10 of DyH₂(111), with [1-11] along [1-21], in 115.7 Å² and 180 atoms; the film is strained by +0.9% and −1.1% in the plane and +0.2% along its normal", "values": {"work_of_separation_J_per_m2": 1.5, "shortest_distance_across_A": 2.24, "contact_potential_eV": 0.76}, "standard_errors": {}, "definitions": {"work_of_separation_J_per_m2": "The energy to part the interface into two relaxed slabs, with the film still strained.", "shortest_distance_across_A": "The shortest distance between an atom of the substrate and one of the film.", "contact_potential_eV": "The film's work function less the substrate's, on the bare faces that join."}, "search": ["the learned potential PET-MAD, with D3's dispersion, relaxed 32 placings, and has a work of separation of 1.65 J/m² for this one", "DyH₂ ends, before relaxing and in one cell of its face, in H, Dy at 0.7 Å, H at 1.5 Å, H at 3.0 Å", "TbHg ends, before relaxing and in one cell of its face, in TbHg, TbHg at 2.6 Å", "the potential has no spin, and was given Y in place of Dy and Y in place of Tb"], "other_endings": [], "bonding": "shortest distance across 2.24 Å (Tb–H, the film's atom first); contacts within 1.17 times their covalent radii and 0.7 Å of both atoms' shortest: Tb–H 5.2 per nm² at 2.24–2.30 Å, Hg–Dy 10.4 per nm² at 3.05–3.59 Å", "structure": {"cell_A": [[0.0, 6.33, 0.0], [-18.272, 0.0, 0.0], [0.0, 0.0, 38.4]], "symbols": "H Dy H H Dy H H Dy H H Dy H H Dy H H Dy H H Dy H H Dy H H Dy H H Dy H H Dy H H Dy H H Dy H H Dy H H Dy H H Dy H H Dy H H Dy H H Dy H H Dy H H Dy H H Dy H H Dy H H Dy H H Dy H H Dy H H Dy H H Dy H H Dy H H Dy H H Dy H H Dy H H Dy H H Dy H H Dy H H Dy H H Dy H H Dy H H Dy H H Dy H Tb Hg Tb Hg Tb Hg Tb Hg Tb Hg Tb Hg Tb Hg Tb Hg Tb Hg Tb Hg Tb Hg Tb Hg Tb Hg Tb Hg Tb Hg Tb Hg Tb Hg Tb Hg Tb Hg Tb Hg Tb Hg Tb Hg Tb Hg Tb Hg Tb Hg Tb Hg Tb Hg Tb Hg Tb Hg Tb Hg", "substrate_atoms": 120, "positions_from_the_learned_potential_A": [[-14.62, 2.11, 7.54], [-14.63, 6.33, 8.47], [-12.8, 1.05, 9.15], [-14.63, 6.33, 10.66], [-12.8, 1.05, 11.44], [-14.63, 2.11, 12.19], [-12.8, 1.03, 13.7], [-14.61, 2.08, 14.43], [-14.62, 6.31, 15.28], [-14.52, 2.06, 16.71], [-14.61, 6.29, 17.6], [-12.62, 0.91, 18.29], [-16.45, 5.28, 7.54], [-16.45, 3.16, 8.47], [-14.63, 4.22, 9.15], [-16.45, 3.16, 10.66], [-14.62, 4.22, 11.44], [-16.45, 5.27, 12.19], [-14.62, 4.2, 13.7], [-16.44, 5.26, 14.44], [-16.45, 3.13, 15.18], [-16.41, 5.19, 16.72], [-16.43, 3.1, 17.41], [-14.59, 4.02, 18.3], [-10.97, 2.11, 7.54], [-10.97, 6.33, 8.47], [-9.15, 1.05, 9.15], [-10.97, 6.33, 10.66], [-9.14, 1.05, 11.44], [-10.97, 2.11, 12.19], [-9.12, 1.05, 13.7], [-10.97, 2.08, 14.39], [-10.94, 6.29, 15.17], [-11.03, 1.96, 16.66], [-10.86, 6.21, 17.36], [-9.12, 1.04, 16.86], [-12.8, 5.28, 7.54], [-12.8, 3.16, 8.47], [-10.98, 4.22, 9.15], [-12.8, 3.16, 10.66], [-10.97, 4.22, 11.44], [-12.8, 5.27, 12.19], [-10.96, 4.21, 13.7], [-12.81, 5.25, 14.44], [-12.78, 3.14, 15.18], [-12.85, 5.27, 16.73], [-12.73, 3.09, 17.43], [-10.96, 4.15, 16.75], [-7.32, 2.11, 7.54], [-7.32, 6.33, 8.47], [-5.49, 1.05, 9.15], [-7.32, 6.33, 10.66], [-5.49, 1.05, 11.44], [-7.32, 2.11, 12.19], [-5.48, 1.08, 13.69], [-7.28, 2.13, 14.42], [-7.31, 0.04, 15.22], [-7.25, 2.22, 16.68], [-7.32, 0.09, 17.5], [-5.53, 1.28, 18.26], [-9.14, 5.28, 7.54], [-9.14, 3.16, 8.47], [-7.32, 4.22, 9.15], [-9.14, 3.16, 10.66], [-7.32, 4.22, 11.44], [-9.14, 5.27, 12.19], [-7.29, 4.23, 13.69], [-9.1, 5.26, 14.4], [-9.14, 3.14, 15.17], [-9.01, 5.2, 16.64], [-9.18, 3.12, 17.39], [-7.53, 4.3, 18.26], [-3.66, 2.11, 7.54], [-3.66, 6.33, 8.47], [-1.84, 1.05, 9.15], [-3.66, 6.33, 10.66], [-1.83, 1.05, 11.44], [-3.66, 2.11, 12.19], [-1.84, 1.07, 13.69], [-3.66, 2.12, 14.44], [-3.67, 0.01, 15.25], [-3.68, 2.13, 16.7], [-3.71, 0.04, 17.52], [-1.87, 1.05, 18.21], [-5.49, 5.28, 7.54], [-5.49, 3.16, 8.47], [-3.67, 4.22, 9.15], [-5.49, 3.16, 10.66], [-3.66, 4.22, 11.44], [-5.49, 5.27, 12.19], [-3.66, 4.24, 13.7], [-5.49, 5.31, 14.42], [-5.47, 3.22, 15.22], [-5.56, 5.39, 16.68], [-5.49, 3.31, 17.45], [-3.64, 4.28, 17.46], [-0.01, 2.11, 7.54], [-0.01, 6.33, 8.47], [-16.46, 1.05, 9.15], [-0.01, 6.33, 10.66], [-16.45, 1.05, 11.44], [-0.01, 2.11, 12.19], [-16.45, 1.04, 13.71], [-0.03, 2.13, 14.42], [-18.26, 0.02, 15.19], [-0.07, 2.15, 16.67], [-18.26, 0.02, 17.42], [-16.39, 1.0, 16.93], [-1.83, 5.28, 7.54], [-1.83, 3.16, 8.47], [-0.01, 4.22, 9.15], [-1.84, 3.16, 10.66], [-0.01, 4.22, 11.44], [-1.84, 5.27, 12.19], [-0.01, 4.24, 13.7], [-1.83, 5.3, 14.44], [-1.86, 3.2, 15.23], [-1.81, 5.33, 16.71], [-1.83, 3.2, 17.51], [-18.22, 4.26, 18.19], [-2.6, 0.64, 30.84], [-2.6, 3.81, 30.86], [-1.07, 2.74, 28.23], [-4.12, 1.7, 28.27], [-2.59, 0.64, 25.63], [-2.59, 3.81, 25.63], [-1.12, 2.82, 23.1], [-4.06, 1.77, 23.05], [-2.05, 0.84, 20.43], [-2.76, 3.91, 20.31], [-5.65, 2.75, 30.84], [-5.65, 5.92, 30.86], [-4.12, 4.85, 28.23], [-7.17, 3.81, 28.27], [-5.64, 2.75, 25.63], [-5.64, 5.92, 25.63], [-4.18, 4.97, 22.92], [-7.09, 3.7, 22.97], [-5.59, 1.92, 20.44], [-5.36, 5.24, 20.11], [-11.74, 0.64, 30.84], [-11.74, 3.81, 30.86], [-10.21, 2.74, 28.23], [-13.26, 1.7, 28.27], [-11.73, 0.64, 25.63], [-11.73, 3.81, 25.63], [-10.2, 2.73, 22.93], [-13.3, 1.72, 23.02], [-11.91, 0.7, 20.41], [-11.42, 3.9, 20.12], [-8.69, 4.86, 30.84], [-8.69, 1.7, 30.86], [-7.16, 0.63, 28.23], [-10.21, 5.92, 28.27], [-8.68, 4.86, 25.63], [-8.68, 1.7, 25.63], [-7.25, 0.56, 23.06], [-10.21, 5.86, 22.77], [-8.37, 4.71, 20.36], [-8.83, 1.52, 20.14], [-14.78, 2.75, 30.84], [-14.78, 5.92, 30.86], [-13.25, 4.85, 28.23], [-16.31, 3.81, 28.27], [-14.77, 2.75, 25.63], [-14.77, 5.92, 25.63], [-13.21, 4.87, 23.05], [-16.27, 3.92, 23.01], [-14.63, 3.06, 20.39], [-14.86, 6.1, 20.69], [-17.83, 4.86, 30.84], [-17.83, 1.7, 30.86], [-16.3, 0.63, 28.23], [-1.08, 5.92, 28.27], [-17.82, 4.86, 25.63], [-17.82, 1.7, 25.63], [-16.45, 0.77, 22.99], [-1.1, 5.9, 23.04], [-17.95, 4.5, 20.39], [-17.33, 1.45, 20.0]], "relaxed_positions_A": [[-14.62, 2.11, 7.54], [-14.63, 6.33, 8.47], [-12.8, 1.05, 9.15], [-14.63, 6.33, 10.66], [-12.8, 1.05, 11.44], [-14.63, 2.11, 12.19], [-12.79, 1.02, 13.67], [-14.59, 2.08, 14.4], [-14.64, 6.3, 15.24], [-14.53, 2.03, 16.68], [-14.61, 6.26, 17.54], [-12.62, 0.92, 18.2], [-16.45, 5.28, 7.54], [-16.45, 3.16, 8.47], [-14.63, 4.22, 9.15], [-16.45, 3.16, 10.66], [-14.62, 4.22, 11.44], [-16.45, 5.27, 12.19], [-14.63, 4.19, 13.67], [-16.43, 5.23, 14.42], [-16.44, 3.1, 15.16], [-16.42, 5.19, 16.7], [-16.43, 3.12, 17.36], [-14.59, 3.97, 18.27], [-10.97, 2.11, 7.54], [-10.97, 6.33, 8.47], [-9.15, 1.05, 9.15], [-10.97, 6.33, 10.66], [-9.14, 1.05, 11.44], [-10.97, 2.11, 12.19], [-9.12, 1.04, 13.68], [-10.98, 2.07, 14.35], [-10.94, 6.27, 15.13], [-11.03, 1.96, 16.63], [-10.87, 6.21, 17.29], [-9.12, 1.04, 16.84], [-12.8, 5.28, 7.54], [-12.8, 3.16, 8.47], [-10.98, 4.22, 9.15], [-12.8, 3.16, 10.66], [-10.97, 4.22, 11.44], [-12.8, 5.27, 12.19], [-10.97, 4.2, 13.69], [-12.84, 5.25, 14.41], [-12.78, 3.13, 15.16], [-12.86, 5.24, 16.69], [-12.75, 3.07, 17.37], [-10.98, 4.13, 16.72], [-7.32, 2.11, 7.54], [-7.32, 6.33, 8.47], [-5.49, 1.05, 9.15], [-7.32, 6.33, 10.66], [-5.49, 1.05, 11.44], [-7.32, 2.11, 12.19], [-5.48, 1.09, 13.66], [-7.29, 2.13, 14.4], [-7.33, 0.04, 15.2], [-7.28, 2.23, 16.65], [-7.31, 0.09, 17.45], [-5.54, 1.31, 18.21], [-9.14, 5.28, 7.54], [-9.14, 3.16, 8.47], [-7.32, 4.22, 9.15], [-9.14, 3.16, 10.66], [-7.32, 4.22, 11.44], [-9.14, 5.27, 12.19], [-7.29, 4.22, 13.66], [-9.1, 5.24, 14.36], [-9.16, 3.12, 15.18], [-9.02, 5.19, 16.62], [-9.2, 3.1, 17.4], [-7.55, 4.32, 18.2], [-3.66, 2.11, 7.54], [-3.66, 6.33, 8.47], [-1.84, 1.05, 9.15], [-3.66, 6.33, 10.66], [-1.83, 1.05, 11.44], [-3.66, 2.11, 12.19], [-1.85, 1.06, 13.67], [-3.66, 2.11, 14.41], [-3.67, 0.0, 15.21], [-3.69, 2.15, 16.67], [-3.73, 0.08, 17.45], [-1.89, 1.04, 18.18], [-5.49, 5.28, 7.54], [-5.49, 3.16, 8.47], [-3.67, 4.22, 9.15], [-5.49, 3.16, 10.66], [-3.66, 4.22, 11.44], [-5.49, 5.27, 12.19], [-3.67, 4.24, 13.7], [-5.52, 5.33, 14.4], [-5.47, 3.23, 15.18], [-5.56, 5.41, 16.62], [-5.53, 3.32, 17.39], [-3.65, 4.29, 17.32], [-0.01, 2.11, 7.54], [-0.01, 6.33, 8.47], [-16.46, 1.05, 9.15], [-0.01, 6.33, 10.66], [-16.45, 1.05, 11.44], [-0.01, 2.11, 12.19], [-16.46, 1.04, 13.7], [-0.05, 2.14, 14.4], [-18.25, 0.02, 15.16], [-0.08, 2.15, 16.64], [-18.3, 0.02, 17.37], [-16.41, 0.99, 16.98], [-1.83, 5.28, 7.54], [-1.83, 3.16, 8.47], [-0.01, 4.22, 9.15], [-1.84, 3.16, 10.66], [-0.01, 4.22, 11.44], [-1.84, 5.27, 12.19], [-0.01, 4.24, 13.67], [-1.81, 5.3, 14.41], [-1.87, 3.2, 15.22], [-1.82, 5.33, 16.67], [-1.83, 3.2, 17.48], [-18.19, 4.28, 18.18], [-2.61, 0.64, 30.77], [-2.61, 3.81, 30.79], [-1.08, 2.75, 28.16], [-4.14, 1.7, 28.19], [-2.6, 0.64, 25.55], [-2.6, 3.81, 25.55], [-1.14, 2.84, 23.02], [-4.07, 1.78, 23.06], [-2.07, 0.77, 20.39], [-2.71, 3.84, 20.35], [-5.66, 2.75, 30.77], [-5.66, 5.92, 30.79], [-4.13, 4.86, 28.16], [-7.18, 3.81, 28.19], [-5.65, 2.75, 25.55], [-5.65, 5.92, 25.55], [-4.25, 4.97, 22.83], [-7.17, 3.74, 23.05], [-5.54, 1.92, 20.39], [-5.27, 5.26, 19.99], [-11.75, 0.64, 30.77], [-11.75, 3.81, 30.79], [-10.22, 2.75, 28.16], [-13.27, 1.7, 28.19], [-11.74, 0.64, 25.55], [-11.74, 3.81, 25.55], [-10.25, 2.73, 22.86], [-13.32, 1.71, 23.01], [-11.89, 0.73, 20.33], [-11.35, 3.92, 20.01], [-8.7, 4.86, 30.77], [-8.7, 1.7, 30.79], [-7.17, 0.64, 28.16], [-10.23, 5.92, 28.19], [-8.7, 4.86, 25.55], [-8.7, 1.7, 25.55], [-7.27, 0.63, 23.01], [-10.17, 5.85, 22.64], [-8.22, 4.66, 20.35], [-8.8, 1.49, 20.09], [-14.8, 2.75, 30.77], [-14.8, 5.92, 30.79], [-13.26, 4.86, 28.16], [-16.32, 3.81, 28.19], [-14.79, 2.75, 25.55], [-14.79, 5.92, 25.55], [-13.19, 4.91, 22.98], [-16.21, 4.02, 23.02], [-14.63, 3.1, 20.4], [-14.89, 6.13, 20.57], [-17.84, 4.86, 30.77], [-17.84, 1.7, 30.79], [-16.31, 0.64, 28.16], [-1.09, 5.92, 28.19], [-17.83, 4.86, 25.55], [-17.83, 1.7, 25.55], [-16.45, 0.82, 22.93], [-1.12, 5.91, 23.07], [-17.9, 4.55, 20.39], [-17.37, 1.5, 19.95]], "largest_force_eV_per_A": 0.067}, "notes_on_the_results": {"warnings": ["The interface has rearranged, moving an atom of H in DyH₂ by 1.4 Å. The work includes that, and another search could end elsewhere.", "The 4f electrons of Tb and Dy are held in the core, as for a trivalent atom."]}, "run_times": ["structure search with the learned potential PET-MAD and D3 (180 atoms): 295 s on 16 vCPUs (AMD EPYC).", "r²SCAN+rVV10 relaxation of a slab in our DFT code, 3 runs (60 to 180 atoms): 117 to 651 s each on 16 vCPUs (AMD EPYC).", "r²SCAN+rVV10 single point of a slab in our DFT code, 3 runs (60 to 180 atoms): 89 to 335 s each on 16 vCPUs (AMD EPYC, Intel Xeon)."]}